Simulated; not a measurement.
{"material": "amorphous SiO₂/largely crystalline HfO₂ with an oxide layer of 75% P and 25% In", "family": "dipole layers between amorphous silica and largely crystalline hafnia", "design": {"dopant": "P", "codopant": "In", "share": 25}, "added_cations_1e14_per_cm2": {"In": 1.81, "P": 5.44}, "method": "Learned potentials made this structure. NEP89 quenched the two films, and PET-MAD relaxed them, and then, with every mass set to 25 u, melted the middle of the stack at 5000 K, held it at 3200 K for 4.5 ps, cooled it to 1400 K in 9 ps and then to 100 K, and relaxed it. r²SCAN at 500 eV (PAW, Γ point, dipole correction) then relaxed it for up to 12 steps, towards 0.12 eV/Å. Atoms tagged 0 stayed where the potentials put them, and those tagged 2 moved as one body. The undoped stacks' and crystalline oxides' values were calculated beforehand in the DFT code, with the same PAW files. A threshold shift is the vacuum step of a blank, which is the same stack with a layer of HfO₂, less this stack's. In trials with P alone, no chain of bonds joined the silica to the hafnia in 3 of 16 cells. The shift of such a cell is that of two separate faces with the oxide between them, and not of a bonded gate stack.", "check_against_measurements": "This method missed its check: for six elements, differences between mean shifts were 0.32 V off, where 0.25 was allowed and predicting no change gives 0.44. That supports a large change's direction, and not its size. The other quantities are unchecked. No measured shift was compared for In. No measured shift was compared for P.", "limits": "There is no silicon channel, gate metal or fixed charge, and the layer was put at the interface by hand. The potentials have no explicit long-range electrostatics. PET-MAD's energies favour large dipoles more than r²SCAN's do, so it probably exaggerates differences between layers. The slab's free faces can set its gap. The melt's height is fixed by an assumed volume for each oxide, which the added thickness mostly repeats.", "note": "This is one small glass. Its step scatters from glass to glass by 0.6 to 1.2 V, depending on the layer, so only the mean of many is a prediction. A state's shares are as the DFT code divides it among the atoms, and another division would give other shares.", "zero_of_the_shifts": "The blank only adds HfO₂ to HfO₂, which should shift nothing, yet its vacuum step lies 0.26 ± 0.05 V from that of the stack with no layer, for an unknown cause. So the zero of these shifts is unsure by about that much, and those from the blank were mostly more negative than the measured ones.", "threshold_shift_of_all_cells_V": {"mean": -0.354, "standard_error": 0.098, "cells": 124, "mean_from_the_stack_with_no_layer": -0.081}, "r2SCAN": {"vacuum_step_hafnia_less_silica_eV": -1.81, "slab_gap_eV": 3.597, "highest_filled_state_shares": {"Si": 0.01, "O": 0.94, "Hf": 0.0, "P": 0.05, "In": 0.0}, "lowest_empty_state_shares": {"Si": 0.01, "O": 0.5, "Hf": 0.19, "P": 0.02, "In": 0.28}, "threshold_shift_V": -0.212, "largest_force_left_eV_per_angstrom": 0.115, "dopants": {"In": {"effective_coordination_number": 4.56, "oxygen_bond_angstrom": 2.119, "share_of_its_oxygens_on_Si": 0.11, "share_of_its_oxygens_on_Hf": 0.67}, "P": {"effective_coordination_number": 3.81, "oxygen_bond_angstrom": 1.534, "share_of_its_oxygens_on_Si": 0.3, "share_of_its_oxygens_on_Hf": 0.48}}, "Si_O_Si_bridges": 44, "oxygens_on_one_Si": 8, "O_O_bonds": 0}, "structure_from_the_learned_potentials": {"cell_angstrom": [10.5, 10.5, 30.0], "elements": "Si O Si O Si O Si Si O O O Si O Si O O O Si O O O O Si O Si O O O O Si O O O O O O Si Si Si Si Si O O O O O Si O O O O O O O O O Si O O O Si Si O O O Si O Si O O Si Si O O Hf Hf O O Hf O Hf O O O O Hf Hf O Hf O Hf O O Hf O O O O O Hf O Hf O O O O Hf O O O O Hf O O Hf O O Hf Hf O O Hf O Hf Hf O Hf O O O Hf O O O Hf O O O O O O Hf Hf O O O O P O O O O O P P O O O O O O P In In O P O O P O", "tags": "01010000111111011111110110011001001011101000011110000010000101001101001012122112212112211222111221112121111122121111221112221212122122122212122211111111111111111111111111", "positions_angstrom": [[3.743, 9.258, 7.254], [5.603, 2.972, 10.848], [0.996, 9.025, 6.413], [5.706, 8.103, 12.778], [5.669, 6.847, 7.42], [3.729, 0.395, 7.468], [1.188, 6.043, 6.093], [9.689, 3.949, 5.862], [8.365, 7.522, 13.619], [0.468, 6.986, 12.746], [9.406, 2.486, 13.939], [8.697, 1.275, 9.28], [1.382, 7.592, 10.32], [1.56, 4.152, 10.906], [6.398, 7.084, 8.845], [6.437, 5.88, 13.726], [2.785, 0.172, 12.75], [0.29, 2.29, 13.092], [0.382, 4.515, 9.828], [8.956, 10.48, 10.205], [9.979, 8.233, 17.098], [3.95, 1.085, 10.489], [3.985, 4.706, 6.215], [8.002, 0.71, 12.575], [3.174, 10.419, 11.189], [5.349, 4.508, 5.289], [6.988, 3.467, 7.123], [8.436, 2.547, 10.261], [9.757, 9.19, 12.268], [10.188, 5.199, 8.528], [9.614, 4.097, 7.489], [0.025, 1.111, 12.012], [8.946, 6.193, 8.812], [3.477, 3.138, 6.453], [2.215, 5.47, 11.529], [4.702, 2.614, 8.535], [7.152, 3.396, 10.866], [7.034, 7.028, 12.769], [4.241, 2.599, 10.084], [4.295, 1.884, 7.15], [7.912, 2.126, 13.379], [2.595, 9.152, 6.105], [4.532, 5.652, 7.465], [8.241, 4.316, 5.157], [0.747, 9.041, 8.023], [2.818, 3.376, 10.239], [1.771, 6.96, 11.774], [7.62, 6.942, 11.238], [0.802, 3.48, 12.163], [8.18, 1.117, 6.118], [0.695, 7.567, 5.746], [9.844, 1.242, 8.128], [0.072, 10.287, 5.925], [0.232, 5.026, 5.276], [1.851, 10.064, 10.327], [2.716, 5.594, 5.69], [6.854, 4.629, 5.971], [5.634, 1.477, 6.338], [7.288, 1.22, 8.529], [7.484, 3.377, 12.462], [9.772, 1.103, 6.476], [9.289, 0.124, 11.771], [5.046, 8.304, 6.918], [3.22, 8.6, 8.647], [7.184, 4.767, 10.05], [7.537, 6.292, 9.719], [6.85, 6.189, 6.481], [1.741, 8.802, 9.301], [0.929, 5.877, 7.704], [10.278, 2.436, 5.678], [9.87, 8.013, 13.318], [7.044, 1.832, 7.033], [9.616, 6.167, 19.046], [3.112, 3.08, 22.831], [0.396, 4.63, 19.449], [1.863, 6.572, 24.417], [5.966, 4.827, 24.841], [1.686, 9.33, 16.46], [6.286, 9.108, 18.09], [0.717, 4.823, 24.843], [1.864, 3.075, 24.417], [6.003, 9.572, 20.241], [8.362, 3.074, 22.831], [4.325, 9.908, 18.409], [2.3, 7.144, 19.095], [9.775, 8.323, 23.313], [7.114, 3.075, 24.418], [9.409, 3.3, 19.23], [3.29, 3.177, 20.656], [0.719, 8.323, 24.837], [4.526, 8.327, 23.313], [5.641, 10.076, 23.028], [7.041, 5.386, 17.123], [3.265, 6.556, 17.465], [9.711, 5.621, 16.24], [0.719, 1.325, 24.84], [8.36, 6.578, 22.83], [7.872, 1.401, 20.582], [1.963, 4.906, 20.612], [8.44, 6.777, 17.436], [3.16, 4.828, 24.789], [8.404, 6.587, 20.648], [0.389, 6.571, 23.028], [1.436, 1.745, 14.122], [4.038, 8.256, 21.188], [4.595, 6.023, 18.899], [7.845, 9.941, 20.737], [9.155, 8.418, 21.157], [0.391, 3.075, 23.027], [3.11, 10.074, 22.829], [5.623, 2.688, 16.521], [9.776, 4.823, 23.314], [4.413, 4.743, 21.25], [4.393, 7.976, 16.563], [3.887, 10.079, 20.395], [7.075, 8.012, 16.544], [8.411, 1.328, 24.789], [1.862, 10.073, 24.414], [3.417, 6.426, 20.584], [4.29, 1.395, 21.144], [7.421, 7.602, 19.105], [9.776, 1.326, 23.313], [5.968, 1.325, 24.842], [7.112, 6.576, 24.416], [8.463, 1.637, 18.489], [3.161, 8.325, 24.788], [5.508, 4.181, 17.979], [3.16, 1.327, 24.782], [7.014, 5.174, 20.644], [8.408, 4.826, 24.786], [4.526, 4.826, 23.314], [9.592, 4.846, 21.191], [8.411, 8.326, 24.789], [8.36, 10.077, 22.832], [7.966, 3.489, 20.734], [5.64, 3.076, 23.029], [3.111, 6.576, 22.83], [5.969, 8.328, 24.84], [4.382, 5.195, 16.454], [0.387, 10.074, 23.027], [6.933, 3.018, 18.929], [4.528, 1.325, 23.311], [7.114, 10.075, 24.418], [5.64, 6.577, 23.026], [3.067, 7.689, 12.554], [4.738, 6.678, 10.931], [5.967, 0.185, 16.405], [0.617, 8.335, 16.132], [1.29, 4.957, 17.543], [3.58, 0.889, 15.01], [4.0, 3.277, 18.873], [7.955, 1.693, 16.579], [3.638, 2.546, 13.077], [4.485, 7.827, 11.793], [0.754, 1.135, 19.967], [10.402, 0.888, 18.713], [1.2, 4.563, 14.999], [7.89, 10.187, 18.603], [1.935, 0.15, 20.022], [6.741, 1.786, 14.488], [4.297, 9.223, 11.134], [6.519, 1.589, 16.014], [3.702, 9.98, 16.404], [5.875, 6.418, 15.594], [1.392, 2.575, 19.864], [0.693, 5.325, 16.126], [10.348, 1.119, 21.179], [0.046, 8.579, 14.715], [2.94, 1.439, 13.729], [1.406, 6.902, 16.08]]}, "structure_after_r2SCAN": {"cell_angstrom": [10.5, 10.5, 30.0], "elements": "Si O Si O Si O Si Si O O O Si O Si O O O Si O O O O Si O Si O O O O Si O O O O O O Si Si Si Si Si O O O O O Si O O O O O O O O O Si O O O Si Si O O O Si O Si O O Si Si O O Hf Hf O O Hf O Hf O O O O Hf Hf O Hf O Hf O O Hf O O O O O Hf O Hf O O O O Hf O O O O Hf O O Hf O O Hf Hf O O Hf O Hf Hf O Hf O O O Hf O O O Hf O O O O O O Hf Hf O O O O P O O O O O P P O O O O O O P In In O P O O P O", "tags": "01010000111111011111110110011001001011101000011110000010000101001101001012122112212112211222111221112121111122121111221112221212122122122212122211111111111111111111111111", "positions_angstrom": [[3.743, 9.258, 7.254], [5.642, 3.011, 10.833], [0.996, 9.025, 6.413], [5.753, 8.149, 12.784], [5.669, 6.847, 7.42], [3.729, 0.395, 7.468], [1.188, 6.043, 6.093], [9.689, 3.949, 5.862], [8.46, 7.731, 13.553], [0.536, 6.964, 12.755], [9.532, 2.491, 13.923], [8.698, 1.294, 9.27], [1.391, 7.631, 10.334], [1.603, 4.17, 10.878], [6.398, 7.084, 8.845], [6.652, 5.95, 13.676], [2.889, 0.157, 12.74], [0.414, 2.32, 13.065], [0.398, 4.513, 9.822], [9.002, 10.506, 10.186], [10.123, 8.318, 16.984], [4.058, 1.067, 10.487], [3.985, 4.706, 6.215], [8.19, 0.664, 12.593], [3.249, 10.412, 11.168], [5.349, 4.508, 5.289], [6.988, 3.467, 7.123], [8.453, 2.58, 10.226], [10.02, 9.217, 12.14], [10.188, 5.199, 8.528], [9.614, 4.097, 7.489], [0.153, 1.185, 11.936], [8.946, 6.193, 8.812], [3.477, 3.138, 6.453], [2.294, 5.498, 11.435], [4.702, 2.614, 8.535], [7.19, 3.423, 10.88], [7.142, 7.148, 12.73], [4.28, 2.598, 10.093], [4.295, 1.884, 7.15], [8.053, 2.096, 13.353], [2.595, 9.152, 6.105], [4.532, 5.652, 7.465], [8.241, 4.316, 5.157], [0.747, 9.041, 8.023], [2.83, 3.327, 10.243], [1.824, 6.964, 11.758], [7.696, 7.083, 11.193], [0.879, 3.559, 12.185], [8.18, 1.117, 6.118], [0.695, 7.567, 5.746], [9.844, 1.242, 8.128], [0.072, 10.287, 5.925], [0.232, 5.026, 5.276], [1.912, 10.099, 10.307], [2.716, 5.594, 5.69], [6.854, 4.629, 5.971], [5.634, 1.477, 6.338], [7.288, 1.22, 8.529], [7.562, 3.332, 12.46], [9.772, 1.103, 6.476], [9.456, 0.142, 11.716], [5.046, 8.304, 6.918], [3.22, 8.6, 8.647], [7.231, 4.835, 10.153], [7.558, 6.339, 9.728], [6.85, 6.189, 6.481], [1.749, 8.825, 9.301], [0.929, 5.877, 7.704], [10.278, 2.436, 5.678], [10.0, 8.092, 13.253], [7.044, 1.832, 7.033], [9.878, 6.247, 18.936], [3.458, 3.186, 22.734], [0.686, 4.722, 19.369], [2.209, 6.678, 24.32], [6.312, 4.933, 24.744], [1.807, 9.47, 16.385], [6.569, 9.233, 18.039], [1.062, 4.929, 24.747], [2.21, 3.18, 24.32], [6.316, 9.738, 20.166], [8.707, 3.18, 22.734], [4.565, 9.895, 18.336], [2.591, 7.274, 19.013], [10.121, 8.428, 23.216], [7.459, 3.181, 24.321], [9.696, 3.415, 19.116], [3.587, 3.277, 20.574], [1.065, 8.429, 24.741], [4.872, 8.432, 23.216], [5.986, 10.182, 22.931], [7.262, 5.45, 17.011], [3.445, 6.557, 17.371], [9.93, 5.69, 16.168], [1.064, 1.431, 24.743], [8.706, 6.684, 22.734], [8.188, 1.513, 20.475], [2.277, 5.017, 20.501], [8.639, 6.835, 17.361], [3.505, 4.934, 24.692], [8.724, 6.701, 20.554], [0.735, 6.677, 22.931], [1.558, 1.756, 14.089], [4.397, 8.352, 21.095], [4.848, 6.084, 18.784], [8.179, 10.057, 20.638], [9.488, 8.523, 21.063], [0.737, 3.181, 22.93], [3.456, 10.18, 22.733], [5.829, 2.721, 16.469], [10.122, 4.929, 23.217], [4.722, 4.838, 21.149], [4.469, 7.964, 16.34], [4.192, 10.178, 20.325], [7.233, 8.071, 16.513], [8.756, 1.434, 24.692], [2.208, 10.179, 24.318], [3.73, 6.535, 20.478], [4.607, 1.498, 21.06], [7.697, 7.708, 19.056], [10.122, 1.431, 23.216], [6.314, 1.431, 24.746], [7.458, 6.682, 24.319], [8.751, 1.745, 18.387], [3.506, 8.431, 24.691], [5.757, 4.243, 17.889], [3.506, 1.433, 24.686], [7.338, 5.284, 20.583], [8.753, 4.932, 24.689], [4.872, 4.932, 23.217], [9.93, 4.948, 21.094], [8.757, 8.431, 24.692], [8.706, 10.182, 22.735], [8.276, 3.597, 20.638], [5.986, 3.181, 22.932], [3.457, 6.681, 22.734], [6.315, 8.434, 24.743], [4.596, 5.208, 16.382], [0.733, 10.18, 22.93], [7.221, 3.123, 18.842], [4.874, 1.431, 23.215], [7.46, 10.181, 24.321], [5.985, 6.683, 22.929], [3.126, 7.685, 12.534], [4.847, 6.65, 10.972], [6.171, 0.223, 16.392], [0.77, 8.454, 16.032], [1.567, 5.119, 17.44], [3.723, 0.912, 14.975], [4.263, 3.326, 18.785], [8.16, 1.746, 16.498], [3.747, 2.535, 13.016], [4.549, 7.82, 11.788], [1.047, 1.248, 19.863], [10.698, 1.003, 18.612], [1.441, 4.68, 14.914], [8.198, 10.288, 18.516], [2.24, 0.281, 19.931], [6.873, 1.746, 14.442], [4.341, 9.189, 11.084], [6.716, 1.616, 15.974], [3.87, 9.97, 16.352], [6.023, 6.504, 15.523], [1.668, 2.696, 19.79], [0.919, 5.454, 16.022], [10.642, 1.212, 21.079], [0.198, 8.707, 14.616], [3.062, 1.437, 13.693], [1.576, 7.035, 15.956]]}, "run_times": ["melt and quench of 2 cells with the learned potential PET-MAD, 64 runs (170 atoms): 2,141 to 4,055 s each on 4 vCPUs (AMD EPYC, Intel Xeon).", "r²SCAN relaxation, 128 runs (170 atoms): 120 to 1,456 s each on 16 vCPUs (AMD EPYC, Intel Xeon).", "HSE06 single point, 4 runs (170 atoms): 403 to 1,291 s each on 16 vCPUs (AMD EPYC, Intel Xeon)."]}